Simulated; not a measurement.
{"material": "TaMoN on 3C-SiC(110)", "family": "contacts to silicon carbide", "design": {"semiconductor": "3C-SiC", "face": "(110)", "contact": "TaMoN"}, "name": "TaMoN on 3C-SiC(110)", "semiconductor": "3C-SiC", "semiconductor_face": "(110)", "contact": "TaMoN", "contact_structure": "relaxed from COD 1525430", "contact_space_group": "P4/nmm", "spin": "none, so any magnetic order is left out", "terminating_element": null, "segregated_element": null, "method": "Periodic cells of alternating semiconductor and contact, each with two interfaces and its own orientation of the contact, which takes the strain. The learned potential PET-MAD chose each cell's endings and arrangement. Our DFT code then relaxed all but the semiconductor's middle in r²SCAN (PAW, 480 eV). A barrier joins r²SCAN's Fermi level to the bulk's HSE06 band edges through the electrostatic potential in that middle, with spin–orbit coupling in the valence edge. It and the interface energy are means of the cell's two interfaces. The interface energy is against the bulk semiconductor and the strained contact, whose strain energy is the learned potential's, at the chemical potentials given, which are in the middle of any range that is left free, and against the pure element for any added atoms. That with no reservoir has each cell at the potentials that favour it least, of those that the two crystals allow. A relaxation has settled once its forces are under 0.12 eV/Å and the next step promises under 0.03 eV, or once they are under 0.35 eV/Å and two steps have gained under 0.03 eV.", "check_against_measurements": {"summary": "This method failed its comparison with measurements on such contacts. Against 8 published barriers of cleanly laid or reacted contacts on bare 6H-SiC, it was 0.39 eV off (root mean square), and 0.18 eV too high on average. Seven more, on oxygen-covered 3C-SiC, were 0.71 eV too low. Over all 15, the difference between two contacts was 0.51 eV off, which is worse than the 0.41 eV of predicting none, and had the right sign in only 12 of 23 pairs that differ by 0.2 eV or more. Most compounds, and interface energies, are unchecked. The calculated gaps are 0.11 to 0.14 eV under the measured ones in Hara's thesis (Kyoto University). So these values are this method's, and aren't known to be a real contact's.", "properties": {}}, "notes": ["with one cell, the barrier is that of the arrangement found, and another search could give a different one", "every interface is clean and at 0 K; the search lets the outer 3 to 4 Å of each crystal mix, which for a reactive metal can take up most or all of the contact, as that may be only 11 Å thick", "the search is short and can miss the lowest arrangement, and the barriers have no image lowering or band bending", "the k-mesh is shifted to leave out the zone's centre, so states at a band's very edge aren't sampled; a negative barrier means that the Fermi level lies in the band, and its size is rough", "VASP supplied the band edges' small steps from the k-mesh to the true extrema, and the spin–orbit shift"], "electron_barrier_eV": 0.18, "hole_barrier_eV": 2.04, "hse06_band_gap_eV": 2.22, "interface_energy_J_per_m2": 0.7, "interface_energy_with_no_reservoir_J_per_m2": 2.29, "values_are": "means over the cells", "cells_without_a_result": 0, "barrier_standard_error_eV": 0.27, "barrier_standard_error_is": "from the 0.27 eV by which such a contact's cells usually scatter", "chemical_potentials_against_the_elements_eV": {"Si": -0.36, "C": -0.36, "Ta": -0.89, "Mo": -0.89, "N": -0.89}, "cells": [{"contact_face": "(001)", "contact_strains_percent": [0.1, -5.7], "area_angstrom2": 53.6, "formula": "C56Mo24N36Si56Ta36", "electron_barrier_eV": 0.18, "hole_barrier_eV": 2.04, "interface_energy_J_per_m2": 0.7, "k_mesh": [4, 4, 1], "largest_force_eV_per_angstrom": 0.144, "relaxation_settled": true, "thickest_mixed_layer_angstrom": 0.0, "contact_atoms": 96, "contact_atoms_over_3.6_angstrom_from_the_semiconductors": 72, "structure_from_the_learned_potential": {"lattice_angstrom": [[6.157, 0.0, 0.0], [0.0, 8.707, 0.0], [-0.004, 3.646, 42.978]], "species": ["Ta", "Ta", "Ta", "Ta", "Ta", "Ta", "N", "N", "N", "N", "N", "N", "N", "N", "N", "N", "N", "N", "Ta", "Ta", "Ta", "Ta", "Ta", "Ta", "C", "C", "C", "C", "Si", "Si", "Si", "Si", "Si", "Si", "C", "C", "Si", "Si", "C", "C", "C", "C", "C", "C", "Si", "Si", "Si", "Si", "Si", "C", "Si", "C", "Si", "C", "Si", "C", "Si", "C", "Si", "C", "Si", "C", "Si", "C", "Si", "C", "Si", "C", "Si", "C", "Si", "C", "Si", "C", "Si", "C", "Si", "C", "Si", "C", "Si", "C", "Si", "C", "Si", "C", "Si", "C", "Si", "C", "Si", "C", "Si", "C", "Si", "C", "Si", "C", "Si", "C", "Si", "C", "Si", "C", "Si", "C", "Si", "C", "Si", "C", "Si", "C", "Si", "Si", "Si", "Si", "C", "C", "C", "C", "C", "C", "Si", "Si", "C", "C", "Si", "Si", "Si", "Si", "Si", "Si", "C", "C", "C", "C", "Ta", "Ta", "Ta", "Ta", "Ta", "Ta", "N", "N", "N", "N", "N", "N", "N", "N", "N", "N", "N", "N", "Ta", "Ta", "Ta", "Ta", "Ta", "Ta", "Mo", "Mo", "Mo", "Mo", "Mo", "Mo", "Mo", "Mo", "Mo", "Mo", "Mo", "Mo", "Ta", "Ta", "Ta", "Ta", "Ta", "Ta", "N", "N", "N", "N", "N", "N", "N", "N", "N", "N", "N", "N", "Ta", "Ta", "Ta", "Ta", "Ta", "Ta", "Mo", "Mo", "Mo", "Mo", "Mo", "Mo", "Mo", "Mo", "Mo", "Mo", "Mo", "Mo"], "cartesian_positions_angstrom": [[0.002, 2.947, -14.83], [3.082, 2.947, -14.83], [3.082, 0.015, -14.826], [0.001, 0.015, -14.826], [0.003, 5.865, -14.767], [3.078, 5.865, -14.767], [1.542, 7.302, -14.579], [1.542, 1.482, -14.563], [4.621, 1.483, -14.563], [4.621, 7.299, -14.572], [1.542, 4.398, -14.48], [4.62, 4.4, -14.477], [3.083, 2.895, -12.614], [0.002, 2.895, -12.614], [6.157, 0.029, -12.59], [3.085, 0.029, -12.59], [0.011, 5.906, -12.557], [3.072, 5.906, -12.557], [1.542, 1.495, -12.227], [4.62, 1.495, -12.207], [4.618, 4.397, -12.074], [1.54, 4.397, -12.07], [4.619, 7.252, -11.86], [1.541, 7.271, -11.84], [1.54, 0.966, -10.134], [4.618, 1.008, -10.114], [4.616, 5.639, -10.079], [1.538, 5.646, -10.076], [3.077, 4.515, -9.943], [0.001, 4.515, -9.943], [6.145, 8.563, -9.924], [3.094, 8.564, -9.924], [1.539, 2.146, -8.574], [4.617, 2.158, -8.563], [0.003, 3.256, -8.536], [3.075, 3.258, -8.536], [4.618, 6.545, -8.442], [1.539, 6.552, -8.441], [6.154, 7.604, -8.355], [3.082, 7.603, -8.356], [1.539, 1.113, -6.962], [4.618, 1.115, -6.958], [4.617, 5.41, -6.941], [1.539, 5.414, -6.94], [0.001, 4.327, -6.938], [3.076, 4.327, -6.936], [-0.001, 0.022, -6.891], [3.079, 0.022, -6.892], [4.618, 6.522, -5.389], [3.078, 3.261, -5.393], [4.618, 2.181, -5.394], [3.08, 7.619, -5.379], [1.54, 6.524, -5.388], [6.157, 3.262, -5.394], [1.538, 2.18, -5.396], [6.157, 7.618, -5.378], [0.0, 0.0, -3.848], [4.618, 5.442, -3.848], [0.0, 4.354, -3.848], [4.618, 1.088, -3.848], [3.079, 0.0, -3.848], [1.539, 5.442, -3.848], [3.079, 4.354, -3.848], [1.539, 1.088, -3.848], [1.539, 2.177, -2.309], [0.0, 7.619, -2.309], [1.539, 6.531, -2.309], [0.0, 3.265, -2.309], [4.618, 2.177, -2.309], [3.079, 7.619, -2.309], [4.618, 6.531, -2.309], [3.079, 3.265, -2.309], [3.079, 4.354, -0.77], [1.539, 1.088, -0.77], [3.079, 0.0, -0.77], [1.539, 5.442, -0.77], [6.157, 4.354, -0.77], [4.618, 1.088, -0.77], [6.157, 0.0, -0.77], [4.618, 5.442, -0.77], [4.618, 6.531, 0.77], [3.079, 3.265, 0.77], [4.618, 2.177, 0.77], [3.079, 7.619, 0.77], [1.539, 6.531, 0.77], [0.0, 3.265, 0.77], [1.539, 2.177, 0.77], [0.0, 7.619, 0.77], [0.0, 0.0, 2.309], [4.618, 5.442, 2.309], [0.0, 4.354, 2.309], [4.618, 1.088, 2.309], [3.079, 0.0, 2.309], [1.539, 5.442, 2.309], [3.079, 4.354, 2.309], [1.539, 1.088, 2.309], [1.539, 2.177, 3.848], [0.0, 7.619, 3.848], [1.539, 6.531, 3.848], [0.0, 3.265, 3.848], [4.618, 2.177, 3.848], [3.079, 7.619, 3.848], [4.618, 6.531, 3.848], [3.079, 3.265, 3.848], [3.078, 4.355, 5.398], [1.538, 1.087, 5.378], [3.079, -0.006, 5.388], [1.54, 5.437, 5.393], [0.0, 4.358, 5.394], [4.619, 1.087, 5.377], [0.0, -0.011, 5.391], [4.617, 5.436, 5.393], [1.537, 2.199, 6.89], [4.62, 2.198, 6.89], [1.543, 6.5, 6.938], [4.614, 6.5, 6.938], [3.078, 7.59, 6.937], [0.0, 7.579, 6.94], [-0.001, 3.293, 6.957], [3.079, 3.287, 6.965], [1.534, 1.07, 8.349], [4.624, 1.07, 8.35], [3.079, 0.022, 8.435], [0.001, 0.01, 8.436], [1.546, 5.431, 8.54], [4.612, 5.431, 8.539], [0.0, 4.339, 8.562], [3.079, 4.312, 8.584], [1.51, 2.028, 9.916], [4.65, 2.028, 9.916], [4.618, 6.696, 9.942], [1.544, 6.696, 9.942], [3.08, 7.828, 10.071], [0.001, 7.814, 10.077], [0.001, 3.196, 10.107], [3.079, 3.105, 10.148], [3.079, 0.775, 11.818], [0.001, 0.734, 11.862], [3.079, 6.589, 12.069], [0.0, 6.589, 12.076], [0.003, 3.69, 12.2], [3.081, 3.689, 12.235], [1.559, 8.103, 12.552], [4.604, 8.103, 12.552], [4.624, 2.221, 12.591], [1.534, 2.221, 12.591], [1.539, 5.087, 12.617], [4.622, 5.087, 12.617], [0.0, 6.595, 14.476], [3.079, 6.591, 14.482], [0.0, 0.783, 14.576], [-0.0, 3.676, 14.564], [3.078, 3.675, 14.563], [3.079, 0.787, 14.589], [1.542, 8.058, 14.764], [4.613, 8.058, 14.763], [4.618, 2.208, 14.823], [1.537, 2.208, 14.823], [1.538, 5.139, 14.831], [4.619, 5.139, 14.831], [3.075, 3.682, 16.743], [3.076, 0.773, 16.765], [3.075, 6.596, 16.714], [-0.004, 3.682, 16.743], [-0.003, 0.772, 16.76], [-0.004, 6.596, 16.711], [4.615, 2.233, 18.3], [4.616, 8.031, 18.296], [4.615, 5.14, 18.282], [1.536, 2.233, 18.3], [1.536, 8.031, 18.296], [1.536, 5.14, 18.282], [3.079, 3.687, 20.159], [3.079, 0.781, 20.166], [3.079, 6.587, 20.16], [0.001, 3.687, 20.159], [0.001, 0.781, 20.166], [0.001, 6.587, 20.16], [4.619, 2.234, 20.514], [4.619, 8.038, 20.514], [4.619, 5.136, 20.509], [1.541, 2.234, 20.514], [1.541, 8.038, 20.514], [1.541, 5.136, 20.509], [3.078, 3.687, 22.465], [3.078, 0.783, 22.468], [3.078, 6.587, 22.47], [-0.0, 3.687, 22.464], [-0.0, 0.783, 22.468], [-0.0, 6.587, 22.47], [4.617, 2.234, 22.811], [4.617, 8.038, 22.816], [4.617, 5.138, 22.816], [1.538, 2.234, 22.811], [1.538, 8.038, 22.816], [1.538, 5.138, 22.816], [3.074, 3.686, 24.682], [3.075, 0.777, 24.688], [3.074, 6.592, 24.699], [-0.005, 3.686, 24.682], [-0.004, 0.777, 24.688], [-0.004, 6.592, 24.699], [4.614, 2.225, 26.218], [4.613, 8.048, 26.269], [4.613, 5.135, 26.235], [1.535, 2.226, 26.216], [1.535, 8.048, 26.268], [1.534, 5.135, 26.235]]}, "structure_relaxed_in_r2scan": {"lattice_angstrom": [[6.157, 0.0, 0.0], [0.0, 8.707, 0.0], [-0.0, 3.62, 42.937]], "species": ["Ta", "Ta", "Ta", "Ta", "Ta", "Ta", "N", "N", "N", "N", "N", "N", "N", "N", "N", "N", "N", "N", "Ta", "Ta", "Ta", "Ta", "Ta", "Ta", "C", "C", "C", "C", "Si", "Si", "Si", "Si", "Si", "Si", "C", "C", "Si", "Si", "C", "C", "C", "C", "C", "C", "Si", "Si", "Si", "Si", "Si", "C", "Si", "C", "Si", "C", "Si", "C", "Si", "C", "Si", "C", "Si", "C", "Si", "C", "Si", "C", "Si", "C", "Si", "C", "Si", "C", "Si", "C", "Si", "C", "Si", "C", "Si", "C", "Si", "C", "Si", "C", "Si", "C", "Si", "C", "Si", "C", "Si", "C", "Si", "C", "Si", "C", "Si", "C", "Si", "C", "Si", "C", "Si", "C", "Si", "C", "Si", "C", "Si", "C", "Si", "C", "Si", "Si", "Si", "Si", "C", "C", "C", "C", "C", "C", "Si", "Si", "C", "C", "Si", "Si", "Si", "Si", "Si", "Si", "C", "C", "C", "C", "Ta", "Ta", "Ta", "Ta", "Ta", "Ta", "N", "N", "N", "N", "N", "N", "N", "N", "N", "N", "N", "N", "Ta", "Ta", "Ta", "Ta", "Ta", "Ta", "Mo", "Mo", "Mo", "Mo", "Mo", "Mo", "Mo", "Mo", "Mo", "Mo", "Mo", "Mo", "Ta", "Ta", "Ta", "Ta", "Ta", "Ta", "N", "N", "N", "N", "N", "N", "N", "N", "N", "N", "N", "N", "Ta", "Ta", "Ta", "Ta", "Ta", "Ta", "Mo", "Mo", "Mo", "Mo", "Mo", "Mo", "Mo", "Mo", "Mo", "Mo", "Mo", "Mo"], "cartesian_positions_angstrom": [[0.0, 3.13, -14.819], [3.079, 3.13, -14.819], [3.08, 0.2, -14.79], [-0.002, 0.2, -14.79], [0.001, 6.053, -14.768], [3.078, 6.053, -14.768], [1.539, 7.486, -14.514], [1.54, 1.669, -14.493], [4.618, 1.671, -14.492], [4.618, 7.484, -14.52], [1.54, 4.583, -14.447], [4.618, 4.583, -14.446], [3.077, 3.092, -12.636], [0.002, 3.092, -12.636], [6.152, 0.201, -12.543], [3.084, 0.201, -12.543], [-0.001, 6.1, -12.532], [3.08, 6.1, -12.532], [1.54, 1.723, -12.177], [4.618, 1.741, -12.161], [4.618, 4.561, -12.058], [1.539, 4.566, -12.055], [4.618, 7.467, -11.827], [1.539, 7.478, -11.811], [1.54, 0.934, -10.134], [4.618, 0.952, -10.12], [4.618, 5.667, -10.08], [1.539, 5.675, -10.08], [3.077, 4.491, -9.97], [0.002, 4.491, -9.97], [6.149, 8.555, -9.897], [3.087, 8.555, -9.897], [1.54, 2.148, -8.586], [4.618, 2.154, -8.583], [0.002, 3.253, -8.543], [3.077, 3.253, -8.543], [4.618, 6.546, -8.439], [1.539, 6.549, -8.439], [6.157, 7.601, -8.338], [3.079, 7.601, -8.338], [1.539, 1.11, -6.965], [4.618, 1.118, -6.961], [4.618, 5.399, -6.945], [1.539, 5.404, -6.942], [0.002, 4.316, -6.941], [3.077, 4.316, -6.941], [-0.003, 0.023, -6.887], [3.081, 0.023, -6.888], [4.618, 6.517, -5.397], [3.077, 3.26, -5.387], [4.618, 2.182, -5.398], [3.079, 7.617, -5.373], [1.539, 6.519, -5.395], [6.158, 3.26, -5.387], [1.539, 2.178, -5.401], [6.156, 7.616, -5.373], [0.0, 0.0, -3.848], [4.618, 5.442, -3.848], [0.0, 4.354, -3.848], [4.618, 1.088, -3.848], [3.079, 0.0, -3.848], [1.539, 5.442, -3.848], [3.079, 4.354, -3.848], [1.539, 1.088, -3.848], [1.539, 2.177, -2.309], [0.0, 7.619, -2.309], [1.539, 6.531, -2.309], [0.0, 3.265, -2.309], [4.618, 2.177, -2.309], [3.079, 7.619, -2.309], [4.618, 6.531, -2.309], [3.079, 3.265, -2.309], [3.079, 4.354, -0.77], [1.539, 1.088, -0.77], [3.079, 0.0, -0.77], [1.539, 5.442, -0.77], [6.157, 4.354, -0.77], [4.618, 1.088, -0.77], [6.157, 0.0, -0.77], [4.618, 5.442, -0.77], [4.618, 6.531, 0.77], [3.079, 3.265, 0.77], [4.618, 2.177, 0.77], [3.079, 7.619, 0.77], [1.539, 6.531, 0.77], [0.0, 3.265, 0.77], [1.539, 2.177, 0.77], [0.0, 7.619, 0.77], [0.0, 0.0, 2.309], [4.618, 5.442, 2.309], [0.0, 4.354, 2.309], [4.618, 1.088, 2.309], [3.079, 0.0, 2.309], [1.539, 5.442, 2.309], [3.079, 4.354, 2.309], [1.539, 1.088, 2.309], [1.539, 2.177, 3.848], [0.0, 7.619, 3.848], [1.539, 6.531, 3.848], [0.0, 3.265, 3.848], [4.618, 2.177, 3.848], [3.079, 7.619, 3.848], [4.618, 6.531, 3.848], [3.079, 3.265, 3.848], [3.079, 4.356, 5.402], [1.538, 1.087, 5.371], [3.079, -0.01, 5.396], [1.54, 5.437, 5.384], [0.0, 4.357, 5.4], [4.62, 1.087, 5.371], [-0.0, -0.015, 5.399], [4.617, 5.437, 5.385], [1.538, 2.199, 6.888], [4.619, 2.198, 6.888], [1.542, 6.492, 6.941], [4.615, 6.492, 6.941], [3.078, 7.581, 6.941], [0.0, 7.574, 6.946], [-0.0, 3.292, 6.961], [3.079, 3.288, 6.966], [1.539, 1.071, 8.339], [4.619, 1.071, 8.339], [3.079, 0.02, 8.44], [0.0, 0.017, 8.44], [1.539, 5.431, 8.544], [4.618, 5.431, 8.544], [0.0, 4.329, 8.584], [3.079, 4.327, 8.587], [1.533, 2.029, 9.896], [4.625, 2.029, 9.896], [4.616, 6.672, 9.969], [1.541, 6.672, 9.969], [3.079, 7.857, 10.083], [-0.0, 7.848, 10.081], [0.0, 3.133, 10.124], [3.078, 3.115, 10.137], [3.079, 0.95, 11.809], [0.0, 0.94, 11.824], [3.078, 6.744, 12.057], [-0.0, 6.743, 12.059], [-0.0, 3.918, 12.17], [3.078, 3.9, 12.185], [1.54, 8.276, 12.534], [4.617, 8.276, 12.534], [4.622, 2.373, 12.543], [1.535, 2.373, 12.543], [1.54, 5.269, 12.634], [4.617, 5.269, 12.634], [-0.0, 6.762, 14.446], [3.078, 6.761, 14.448], [-0.0, 0.955, 14.522], [-0.0, 3.849, 14.489], [3.078, 3.848, 14.491], [3.078, 0.957, 14.516], [1.54, 8.232, 14.768], [4.617, 8.232, 14.768], [4.619, 2.376, 14.79], [1.538, 2.376, 14.79], [1.539, 5.309, 14.819], [4.618, 5.309, 14.819], [3.078, 3.849, 16.702], [3.078, 0.949, 16.722], [3.078, 6.762, 16.694], [-0.0, 3.85, 16.703], [-0.0, 0.948, 16.725], [-0.0, 6.762, 16.694], [4.618, 2.401, 18.269], [4.618, 8.2, 18.266], [4.618, 5.305, 18.259], [1.539, 2.401, 18.269], [1.539, 8.2, 18.266], [1.539, 5.305, 18.259], [3.079, 3.848, 20.132], [3.079, 0.945, 20.136], [3.079, 6.751, 20.134], [0.0, 3.848, 20.132], [0.0, 0.945, 20.136], [0.0, 6.751, 20.134], [4.618, 2.397, 20.5], [4.618, 8.2, 20.501], [4.618, 5.299, 20.496], [1.539, 2.397, 20.5], [1.539, 8.2, 20.501], [1.539, 5.299, 20.496], [3.079, 3.849, 22.435], [3.079, 0.945, 22.439], [3.079, 6.751, 22.44], [0.0, 3.849, 22.435], [0.0, 0.945, 22.439], [0.0, 6.751, 22.44], [4.618, 2.397, 22.801], [4.618, 8.202, 22.804], [4.618, 5.299, 22.803], [1.539, 2.397, 22.801], [1.539, 8.202, 22.804], [1.539, 5.3, 22.803], [3.078, 3.849, 24.667], [3.078, 0.941, 24.673], [3.078, 6.753, 24.678], [-0.0, 3.849, 24.667], [-0.0, 0.941, 24.673], [-0.0, 6.753, 24.678], [4.618, 2.393, 26.213], [4.618, 8.206, 26.244], [4.618, 5.294, 26.231], [1.539, 2.393, 26.215], [1.539, 8.206, 26.243], [1.539, 5.293, 26.232]]}}], "notes_on_the_results": {"notes": ["the search could add or remove atoms at the chemical potentials given, as if from a reservoir, and the interface energy includes what that gained; had the two crystals been their only source, with pure elements left over, the same cells would give 2.29 J/m², or less if those elements reacted in turn"]}, "run_times": ["structure search with the learned potential PET-MAD (208 atoms): 816 s on 16 vCPUs (AMD EPYC).", "r²SCAN relaxation in our DFT code (208 atoms): 531 s on 16 vCPUs (Intel Xeon).", "r²SCAN single point in our DFT code (208 atoms): 1,149 s on 16 vCPUs (Intel Xeon)."]}